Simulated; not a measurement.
{"formula": "Cu2MnHfS4", "space_group": "I-42m", "property": "piezoelectric response", "method": {"name": "r²SCAN, from the Berry phases and stresses of strained cells, the Born charges and the vibrations at Γ, at 0 K, with those charges from Berry phases, and with the electronic permittivity in PBEsol+U (U = 3.9 eV on Mn), in its magnetic order and averaged over that order's domains", "program": "dft", "known_error": "In our tests of r²SCAN on three crystals like wurtzite, d₃₃ was 2 to 20% from the measured one, and a soft crystal's coefficients, or those whose electrons' and atoms' parts largely cancel, can be much further off; none of those tests was on a magnet."}, "notes": ["The coefficients are the independent ones of one structural domain, in Voigt's notation, with x along a and y in the plane of a and b. e is for a held strain, and d for a free crystal. Both change sign in the inverted crystal.", "The values leave out spin–orbit coupling.", "The remaining notes are on the crystal's structure and ground state.", "r²SCAN can choose the wrong magnetic order, or give one to a crystal that really has none."], "caution": "Some of these results are doubtful; see the notes after them.", "values": {"largest_longitudinal_e_C_per_m2": 0.13, "largest_longitudinal_d_pC_per_N": 2.8, "largest_shear_d_pC_per_N": 4.9, "size_of_hydrostatic_d_pC_per_N": 0.0, "largest_longitudinal_g_mV_m_per_N": 29.4, "largest_thickness_coupling_k2_percent": 0.2, "largest_shear_thickness_coupling_k2_percent": 0.6, "largest_clamped_film_e31f_C_per_m2": 0.15, "largest_harvesting_figure_GPa": 0.23, "e_C_per_m2": {"e14": 0.1, "e36": 0.14}, "d_pC_per_N": {"d14": 4.9, "d36": 4.6}, "elastic_constants_GPa": {"C11": 92.0, "C12": 68.8, "C13": 64.6, "C33": 94.1, "C44": 21.3, "C66": 30.5}}, "structure": {"cell": {"a": 5.499, "c": 10.683}, "sites": [["Cu", "4d", 0, 0.5, 0.25], ["Mn", "2a", 0, 0, 0], ["Hf", "2b", 0, 0, 0.5], ["S", "8i", 0.2499, 0.2499, 0.1326]], "relaxed_in": "r²SCAN", "starting_structure": "a calculated one from the Alexandria database"}, "ground_state": {"method": "r²SCAN", "program": "dft", "energy_above_hull_meV_per_atom": 62, "magnetic_order": "antiferromagnetic"}, "notes_on_the_results": {"notes": ["Those differ slightly, which adds to the error of any difference between the runs, and can by itself fail a check.", "Perturbation theory here doesn't take r²SCAN with spin, so the electronic permittivity, on which k² and g rest in part, is PBEsol+U's. HSE06 gave no electronic permittivity. The response to a field didn't converge with the k-points of our usual mesh, and no finer one was run. So PBEsol stood in for HSE06, with a U of 3.9 eV on Mn. In our tests PBEsol+U's value was 8 to 34% above HSE06's in seven magnets, and 81% in one with a narrow gap, so it doesn't compare well with another crystal's in HSE06.", "The longitudinal e is largest in size along (x, y, z) = (0.58, 0.58, 0.58), at +0.13 C/m². Of that, −0.84 comes from the electrons with the atoms held, and +0.97 from the atoms' shifts.", "A plate's most nearly longitudinal thickness vibration has a coupling k² of up to 0.2%, with the plate's normal along (x, y, z) = (0.57, 0.57, 0.59). Along it, the static permittivity with the cell held is 10.6, and the stiffness against stretching is 107 GPa. A shear thickness vibration's k² is up to 0.6%, with the normal along (x, y, z) = (0.68, 0.00, 0.74). Its motion is along (x, y, z) = (0.00, 1.00, 0.00), with an e of 0.12 C/m² in size and a stiffness at zero field of 25.5 GPa. The static permittivity along that normal is 10.6.", "In a film that its substrate holds in the plane, the transverse coefficient e₃₁,f, which is the charge on its faces for a stretch in the plane, is up to 0.15 C/m² in size, with the film's normal along (x, y, z) = (0.56, 0.56, 0.61). With that normal, e₃₁,f is −0.15 C/m² for a stretch along (x, y, z) = (0.71, −0.71, 0.00), against −0.13 for one across that. Of the −0.15, +0.84 comes from the electrons with the atoms held, and −0.99 from the atoms' shifts. The harvesting figure e₃₁,f²/ε is up to 0.23 GPa, with the normal along (x, y, z) = (0.56, 0.56, 0.61), where the film's relative permittivity is 10.6.", "In size, the largest longitudinal d is 2.8 pC/N, along (x, y, z) = (0.58, 0.58, 0.58). The largest voltage coefficient g of a plate with electrodes on its faces, which is d over the free crystal's permittivity, both along its normal, is 29.4 mV m/N, along (x, y, z) = (0.58, 0.58, 0.58). The largest shear coefficient of any cut is 4.9 pC/N in size, with the field along a, and the shear in the plane normal to the field. The crystal isn't polar, so an equal pressure on all sides gives no polarisation.", "The electrons' and the atoms' parts largely cancel, so e and the figures that follow from it are rough.", "For comparison, the crystal was relaxed again and calculated wholly in PBEsol, with a U of 3.9 eV on Mn. Its volume there is 1.5% smaller. Its gap on the k-mesh is then 1.43 eV. That gives a largest longitudinal e of 0.14 C/m² and d of 3.7 pC/N. That relaxation, and any run in PBEsol with phonons or Berry phases, count in this record's times, but not in its values.", "The remaining notes are on the crystal's structure and ground state.", "Without a U, the gap in r²SCAN of a compound with moments on an open d shell can be several times too narrow."]}, "run_times": {"this_property": ["r²SCAN finite-difference Γ-point phonons with their ground state (16 atoms, 48 k-points, spin-polarised): 7.1 min on 16 vCPUs (Intel Xeon).", "r²SCAN single point with Berry-phase polarisation, 25 runs (16 atoms, spin-polarised): from 11 s (100 k-points) to 62 s (5×5×5 k-mesh) on 16 vCPUs, summing to 16 min.", "HSE06 single point (16 atoms, 16 k-points, spin-polarised): 51 s on 16 vCPUs (Intel Xeon).", "HSE06 DFPT permittivity and Born charges with their ground state (16 atoms, 16 k-points, spin-polarised): 18 min on 32 vCPUs (Intel Xeon).", "PBEsol+U single point, 3 runs (16 atoms, spin-polarised): from 12 s (36 k-points) to 57 s (128 k-points) on 4 vCPUs, summing to 95 s.", "PBEsol+U single point with band energies, 2 runs (16 atoms, 128 k-points, bands at 53 k-points, spin-polarised): 27 to 43 s each on 16 vCPUs (Intel Xeon).", "PBEsol+U single point with band energies, 2 runs (16 atoms, 128 k-points, spin-polarised): 53 s (bands at 4 k-points) and 93 s (bands at 8 k-points) on 4 vCPUs (Intel Xeon).", "PBEsol+U DFPT permittivity and Born charges with their ground state (16 atoms, 16 k-points, spin-polarised): 1.7 min on 16 vCPUs (Intel Xeon).", "PBEsol+U DFPT permittivity and Born charges with their ground state (16 atoms, 72 k-points, further k-points of its own for the field's response, spin-polarised): 47 s on 16 vCPUs (AMD EPYC).", "PBEsol+U relaxation (16 atoms, 36 k-points, spin-polarised, 6 steps): 12 s on 16 vCPUs (AMD EPYC).", "PBEsol+U DFPT Γ-point phonons, permittivity and Born charges with their ground state (16 atoms, 72 k-points, further k-points of its own for the field's response, spin-polarised): 3.2 min on 16 vCPUs (Intel Xeon).", "PBEsol+U single point with Berry-phase polarisation (16 atoms, 5×5×5 k-mesh, spin-polarised): 81 s on 4 vCPUs (Intel Xeon).", "PBEsol+U single point with Berry-phase polarisation, 6 runs (16 atoms, 5×5×5 k-mesh, spin-polarised): 12 to 37 s each on 16 vCPUs, summing to 2.6 min.", "Together these used 19 vCPU-hours."]}}